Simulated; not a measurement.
{"formula": "Zn2InSn2", "space_group": "P4/mbm", "property": "Bader charges", "method": {"name": "r²SCAN, with Bader's analysis of the density", "program": "our DFT code", "known_error": "In our tests on over 100 crystals, our DFT code's and VASP's mean charges of an element differed by 0.01 e in the median, and by about 0.3 e at most, in perchlorates, where our DFT code's match a calculation with all the electrons."}, "notes": ["A Bader charge is not an oxidation state: in a salt it's usually smaller, and in an alloy it also counts how the atoms share the space.", "Our own script averages the atoms' charges, and gives any maximum of the density on a bond between two like atoms of a non-metal or metalloid to those atoms.", "Electrons between the atoms, as in an electride, count as an atom's unless the density has a maximum there.", "The values leave out spin–orbit coupling.", "The remaining notes are on the crystal's structure and ground state.", "r²SCAN puts grey tin, the reference for Sn, about 0.1 eV per atom too far below white tin, the metal (against the real difference in Mehl et al., arXiv:2010.07168). So a metal's formation energy can be about 0.1 eV too high for each Sn atom, as our fit to measured intermetallics also finds, with a wide scatter. That changes its energy above the hull only where elemental Sn is a competing phase."], "values": {"mean_charges_e": {"Zn": -0.09, "In": 0.1, "Sn": 0.03}, "mean_basin_volumes_Å3": {"Zn": 17.1, "In": 23.9, "Sn": 26.1}}, "structure": {"cell": {"a": 7.332, "c": 4.105}, "sites": [["Zn", "4g", 0.1202, 0.6202, 0], ["In", "2a", 0, 0, 0], ["Sn", "4h", 0.3156, 0.8156, 0.5]], "relaxed_in": "r²SCAN", "starting_structure": "a calculated one from the Alexandria database"}, "ground_state": {"method": "r²SCAN", "program": "our DFT code", "energy_above_hull_meV_per_atom": 170, "magnetic_order": "none"}, "run_times": {"this_property": ["Our DFT code, r²SCAN single point with Bader charges (10 atoms, 384 k-points): 54 s on 4 vCPUs (Intel Xeon)."]}}